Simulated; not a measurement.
{"fragment": "C", "formula": "C", "face": "Ni₂Al₃(10-11)", "about": "Part of a network of reactions for the thermal atomic layer deposition of Ni2Al3 on itself. The slab was cut from the crystal at rev-vdW-DF2's lattice (a = 4.023, c = 4.895 Å), and is 8.5 Å thick, with its lowest 56% of atoms held and Al outermost. In rev-vdW-DF2 it had the lowest surface energy of 27 endings of 9 low-index faces that aren't polar, each in its smallest cell, at chemical potentials midway between those of the film's equilibria with its two neighbouring solids. In rev-vdW-DF2's tests of this slab with Cl, CO and an adatom, a finer k-mesh than the energies' moved an energy of adsorption by up to 0.01 eV (0.9%), a wider cell (where the site was the same) by 0.01 eV (0.9%), and more held layers by 0.04 eV (2.9%), where the percentages are of those energies' mean size.", "method": "Plane-wave PAW DFT. rev-vdW-DF2 made the structures and vibrations, from starts that learned potentials proposed, and r²SCAN+rVV10, optB88-vdW and RPBE are single points on those structures. optB88-vdW is close kin to rev-vdW-DF2, so their agreement shows little, and RPBE has no dispersion, so it binds large fragments too weakly. A star marks what is adsorbed. Each fragment is alone in its cell on a clean face, where a film that grows is crowded and rough. Energies are electronic, with no zero-point energy unless they say so. The slab is Al60Ni30, with its lowest 50 atoms held, in a cell of 1.21 nm² by 22.5 Å, with a dipole correction. Its k-mesh is 2×2 shifted for structures and 3×3 for energies, which are extrapolated from a Gaussian smearing of 0.2 eV. Each energy had a search for lower electronic states. rev-vdW-DF2's also tested for a magnet, and the other methods have spin only where it found one. Free molecules and solids were relaxed in rev-vdW-DF2 too, in cells and meshes of their own, and each method has one cutoff for them and the slab. Atoms count as bonded within 1.22 times the sum of their covalent radii plus 0.1 Å, and hollows of different stacking aren't told apart. Wavenumbers are with the slab held still, so by the reduced mass the stretch of a bond to one of its atoms is too low, by up to about half where that atom is much the lighter.", "search": "The learned potential PET-MAD relaxed 32 starts, which were made by docking it at random sites. Another learned potential relaxed 48 more starts. DFT relaxed 2 of the proposed structures.", "known_errors": ["Against 9 binding energies of H, O and small molecules on Ru, Rh and Ir, derived from measurements, the mean absolute error was 0.33 eV (29% of the mean size) in rev-vdW-DF2, 0.49 (43%) in r²SCAN+rVV10, 0.33 (29%) in optB88-vdW and 0.29 (25%) in RPBE. In rev-vdW-DF2, all of them were too strong. RPBE's error is mostly that of NH₃ and two alkanes, which it binds too weakly or not at all. In rev-vdW-DF2, 7 differences between them of over 0.2 eV (0.61 on average) were 25% off, and 100% had the right sign. So rev-vdW-DF2 missed our pass mark (0.2 eV and 25%, with differences under 50% off and 85% right in sign). Trends between faces are barely tested. No measured case had a halogen, a precursor or a large ligand, or was on Mo or a compound.", "A random 75 early fragments were searched again, about three times as hard and from another seed. In rev-vdW-DF2 that found a state over 0.1 eV lower (3% of a mean formation energy) in 6 of them, by at most 0.8 eV. The larger ones among them had had about 50 to 65 starts on PET-MAD, where later ones have 112."], "formation_energy_eV": {"reaction": "CH4(g) → C* + 2 H2(g)", "rev-vdW-DF2": 1.08, "r²SCAN+rVV10": 1.06, "optB88-vdW": 0.99, "RPBE": 1.38, "range": "0.39 eV, 35% of their mean size (0.09 eV without RPBE)", "signs": "agree"}, "in_rev-vdW-DF2": {"bonded": "C to 4 Al", "bonds_to_the_slab_Å": {"C1–Al(s)": [1.96, 1.97, 2.0, 2.0]}, "bader_charge_e": -2.85, "work_function_eV": {"clean": 3.87, "with_it": 4.01}, "largest_move_of_a_slab_atom_Å": 0.14, "wavenumbers_cm-1": "409 593 650", "poses_and_their_eV_above_it_on_the_structures_mesh": [["C to 4 Al", 0.0], ["C to 4 Al and 1 Ni", 0.63]], "structure_Å": "C1 0.00 0.00 0.70; Al(s) -1.61 0.96 0.01; Al(s) 1.61 -0.96 0.01; Al(s) 0.94 1.58 0.01; Al(s) -0.94 -1.57 0.00"}, "run_times": ["a search for a fragment's poses with the learned potential PET-MAD (91 atoms): 104 s on 16 vCPUs (Intel Xeon).", "relaxations with a learned potential, and not DFT (91 atoms): 7 s on one shared H100.", "rev-vdW-DF2 relaxation of a slab, 3 runs (90 to 91 atoms): 31 to 69 s each on 16 vCPUs (AMD EPYC, Intel Xeon).", "rev-vdW-DF2 single point on a slab, with a search for lower electronic states, 3 runs (90 to 91 atoms): 27 to 201 s each on 16 vCPUs (AMD EPYC, Intel Xeon).", "r²SCAN+rVV10 single point on a slab, with a search for lower electronic states, 2 runs (90 to 91 atoms): 94 to 115 s each on 16 vCPUs (AMD EPYC).", "optB88-vdW single point on a slab, with a search for lower electronic states, 2 runs (90 to 91 atoms): 38 to 96 s each on 16 vCPUs (AMD EPYC, Intel Xeon).", "RPBE single point on a slab, with a search for lower electronic states, 2 runs (90 to 91 atoms): 39 to 49 s each on 16 vCPUs (AMD EPYC, Intel Xeon).", "rev-vdW-DF2 force constants of an adsorbate by finite differences in the DFT code (91 atoms): 144 s on 16 vCPUs (Intel Xeon)."]}